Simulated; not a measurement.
{"formula": "Cs3TeF8", "space_group": "I-42m", "property": "refractive index and optical absorption", "method": {"name": "r²SCAN by independent particles, moved to HSE06's gap, without excitons, local fields, phonons or spin–orbit coupling", "program": "dft", "known_error": "We have no test on magnets, and in our tests on 54 other crystals with direct gaps over 1.2 eV, it missed the refractive index measured below the gap by 3% on average."}, "notes": ["The onsets share the error of HSE06's gap. We have no test on such magnets, and in our tests on 44 magnetic insulators of 3d metals HSE06 missed the measured gap by 0.7 eV on average.", "The remaining notes are on the crystal's structure and ground state.", "r²SCAN can choose the wrong magnetic order, or give one to a crystal that really has none."], "caution": "Some of these results are doubtful; see the notes after them.", "values": {"refractive_index_at_long_wavelengths": 1.68, "electronic_permittivity": 2.82, "refractive_index_at_589_nm": 1.48, "refractive_index_at_589_nm_by_polarisation": {"across c": 1.5, "along c": 1.44}, "birefringence_at_long_wavelengths": 0.055, "birefringence_at_589_nm": 0.059, "abbe_number": null, "onset_of_direct_absorption_at_1_per_μm_eV": 1.51, "onset_above_band_gap_eV": 0.09, "onset_of_direct_absorption_at_10_per_μm_eV": 1.51, "direct_absorption_at_589_nm_per_μm": 0, "efficiency_of_an_ideal_solar_cell_0.5_μm_thick_by_direct_absorption_percent": 6.5}, "structure": {"cell": {"a": 7.211, "c": 9.209}, "sites": [["Cs", "2a", 0, 0, 0], ["Cs", "4d", 0, 0.5, 0.25], ["Te", "2b", 0, 0, 0.5], ["F", "8i", 0.1202, 0.1202, 0.3147], ["F", "8i", 0.1945, 0.1945, 0.5645]], "relaxed_in": "r²SCAN", "starting_structure": "a calculated one from the Alexandria database"}, "ground_state": {"method": "r²SCAN", "program": "dft", "energy_above_hull_meV_per_atom": 39, "magnetic_order": "antiferromagnetic"}, "notes_on_the_results": {"notes": ["Every transition is moved up by 0.91 eV, which makes the least direct gap 1.51 eV, as in HSE06. The band gap in HSE06 is 1.42 eV, and without phonons nothing is absorbed between the two.", "The transition across r²SCAN's least direct gap is weak: its Kane energy 2|p|²/m is 0.14 eV, as a mean over polarisations (0.00 across c and 0.42 along c). No transition at that point up to 3.0 eV higher has a mean Kane energy of 1 eV. But absorption is strong just above that gap, so the transition across the least direct gap doesn't describe the edge.", "Up to 9 eV, the mean ε₂, smoothed by 0.1 eV, has 6 peaks, of which the lowest in energy and the most prominent are 0.75 at 4.4 eV, 0.31 at 5.3 eV, 1.1 at 6.6 eV and 2.8 at 7.8 eV.", "The mean index rises by 0.1768 from 656 to 486 nm, for an Abbe number of 2.7, which doesn't count, since the crystal absorbs at or near those wavelengths.", "Sunlight (AM1.5G) offers 32.1 mA/cm² above the band gap of 1.42 eV, of which a film 500 nm thick on a mirror, with no reflection at its front, absorbs 6.5 by direct transitions. With only the radiative loss of a perfect absorber with that gap, a film's efficiency would be 6.5%. That is as uncertain as the absorption near the edge.", "The shift exceeds the gap that it corrects, so the strength of the absorption near the edge is uncertain. Where that absorption is strong, the index is uncertain too, even at long wavelengths. In a magnet one shift for all transitions is crude, and those within an ion's own shell, which colour many such crystals, are missing. If p, d or f levels of Te form a band edge, spin–orbit coupling mixes them, which can brighten a weak or forbidden transition, though not one that parity forbids.", "The remaining notes are on the crystal's structure and ground state.", "Another structure of this formula, one built by analogy with a form of Cs₃BiF₈, in space group P6_3mc, lies 37 meV per atom below the crystal.", "Where a spin is spread over several atoms, as here, the gap in r²SCAN was typically about half of HSE06's in our tests.", "By the formula's charges, its Te has a partly filled s shell, so in the real crystal those ions may split into two valences, and have no moments. In our tests the lowest forms of BaBiO₃, SrBiO₃ and BiO₂ had two Bi sites and no moments."]}, "run_times": {"this_property": ["HSE06 single point with band energies (24 atoms, 3×3×3 k-mesh, bands at 5 k-points, spin-polarised): 42 s on 16 vCPUs (AMD EPYC).", "r²SCAN single point with independent-particle optics (24 atoms, 192 k-points, 48-point k-mesh for the optics, 191 bands, k·p interpolation between the k-points, spin-polarised): 2.5 min on 16 vCPUs (Intel Xeon).", "r²SCAN single point with independent-particle optics (24 atoms, 192 k-points, 1 k-point for the optics, 34 empty bands, spin-polarised): 82 s on 16 vCPUs (Intel Xeon).", "Together these used 73 vCPU-minutes."]}}